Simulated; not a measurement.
{"formula": "Ca4Pd3Ga", "space_group": "Pmm2", "property": "Bader charges", "method": {"name": "r²SCAN, with Bader's analysis of the density", "program": "our DFT code", "known_error": "In our tests on over 100 crystals, our DFT code's and VASP's mean charges of an element differed by 0.01 e in the median, and by about 0.3 e at most, in perchlorates, where our DFT code's match a calculation with all the electrons."}, "notes": ["A Bader charge is not an oxidation state: in a salt it's usually smaller, and in an alloy it also counts how the atoms share the space.", "Our own script averages the atoms' charges, and gives any maximum of the density on a bond between two like atoms of a non-metal or metalloid to those atoms.", "Electrons between the atoms, as in an electride, count as an atom's unless the density has a maximum there."], "structure": {"cell": {"a": 4.06, "b": 4.372, "c": 10.933}, "sites": [["Ca", "1a", 0, 0, 0], ["Ca", "1b", 0, 0.5, 0.3005], ["Ca", "1c", 0.5, 0, 0.5135], ["Ca", "1d", 0.5, 0.5, 0.7805], ["Pd", "1a", 0, 0, 0.7243], ["Pd", "1b", 0, 0.5, 0.5702], ["Pd", "1c", 0.5, 0, 0.2056], ["Ga", "1d", 0.5, 0.5, 0.0899]], "relaxed_in": "r²SCAN", "starting_structure": "a calculated one from the Alexandria database"}, "values": {"mean_charges_e": {"Ca": 1.35, "Pd": -1.49, "Ga": -0.91}, "mean_basin_volumes_Å3": {"Ca": 15.3, "Pd": 33.9, "Ga": 31.2}}, "ground_state": {"method": "r²SCAN", "program": "our DFT code", "energy_above_hull_meV_per_atom": 51, "magnetic_order": "none"}, "run_times": {"this_property": ["Our DFT code, r²SCAN single point with Bader charges (8 atoms, 432 k-points): 33 s on 4 vCPUs (AMD EPYC)."]}}